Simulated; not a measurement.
{"fragment": "Si2Cl6", "formula": "Si2Cl6", "covered_by": "CH3*, 6 in the cell, or 3.8 a nm²", "face": "PtSi(011)", "about": "Part of a network of reactions for the thermal atomic layer deposition of PtSi on itself. The slab was cut from the crystal at rev-vdW-DF2's lattice (a = 5.657, b = 3.626, c = 5.967 Å), and is 8.2 Å thick, with its lowest 50% of atoms held and Si outermost. In rev-vdW-DF2 it had the lowest surface energy of 37 endings of 9 low-index faces that aren't polar, each in its smallest cell, at chemical potentials midway between those of the film's equilibria with its two neighbouring solids. In rev-vdW-DF2's tests of this slab with Cl, CO and an adatom, a finer k-mesh than the energies' moved an energy of adsorption by up to 0.02 eV (1.4%), and more held layers by 0.11 eV (9.7%), where the percentages are of those energies' mean size.", "method": "Plane-wave PAW DFT in our DFT code. rev-vdW-DF2 made the structures and vibrations, from starts that learned potentials proposed, and r²SCAN+rVV10, optB88-vdW and RPBE are single points on those structures. optB88-vdW is close kin to rev-vdW-DF2, so their agreement shows little. RPBE has no dispersion, so it binds large fragments too weakly, to the slab and to each other. A star marks what is adsorbed. Energies are electronic, with no zero-point energy unless they say so. PET-MAD ran with D3 dispersion. The slab is Pt48Si48, with its lowest 48 atoms held, in a cell of 1.58 nm² by 27.5 Å, with a dipole correction. Its k-mesh is 2×2 shifted for structures and 2×2 shifted for energies, which are extrapolated from a Gaussian smearing of 0.2 eV. Each energy had a search for lower electronic states. rev-vdW-DF2's also tested for a magnet, and the other methods have spin only where it found one. In a bond or a structure the slab's atoms are marked (s) and the layer's (l), and z is from the slab's highest atom under the layer alone. Atoms count as bonded within 1.22 times the sum of their covalent radii plus 0.1 Å, and hollows of different stacking aren't told apart. Wavenumbers are with the slab held still, so by the reduced mass the stretch of a bond to one of its atoms is too low, by up to about half where that atom is much the lighter. The layer is held still too, so the stretch of a heavy atom's bond to one of its light atoms can be several times too low. The layer's copies are spectators, and whatever the equation names is added to them. Every structure has that same count, which stay whole on the slab but are arranged anew, and its energy is taken against the layer alone, as its own search arranged it, which needn't be the lowest way. What is added can squeeze the spectators into the rest of a small cell, which can cost more than on a wide face at this coverage. Only a metal atom that is added, bare or in a complex, may bond to spectators, and not if one of its ligands is their like. Any other bond to one counts as another species, and so as another step. Whether such a layer would form, or last at a process's temperature, isn't tested here.", "the_layer_alone_in_rev-vdW-DF2": {"copies_by_their_bonds": {"C to 1 Si": 6}}, "known_errors": ["Against 9 binding energies of H, O and small molecules on Ru, Rh and Ir, derived from measurements, the mean absolute error was 0.33 eV (29% of the mean size) in rev-vdW-DF2, 0.49 (43%) in r²SCAN+rVV10, 0.33 (29%) in optB88-vdW and 0.29 (25%) in RPBE. In rev-vdW-DF2, all of them were too strong. RPBE's error is mostly that of NH₃ and two alkanes, which it binds too weakly or not at all. In rev-vdW-DF2, 7 differences between them of over 0.2 eV (0.61 on average) were 25% off, and 100% had the right sign. So rev-vdW-DF2 missed our pass mark (0.2 eV and 25%, with differences under 50% off and 85% right in sign). Trends between faces are barely tested. No measured case had a halogen, a precursor or a large ligand, or was on Mo or a compound.", "That check is of clean faces. Among spectators only two values were checked, water's binding among O on Ru and CO's barrier to burning among O on Rh (with 0.44 of a layer, against the measured 0.5), and the mean absolute error was 0.18 eV (20% of the mean size) in rev-vdW-DF2, 0.33 (37%) in r²SCAN+rVV10, 0.18 (21%) in optB88-vdW and 0.27 (30%) in RPBE. These are too few for a pass.", "A lower arrangement may exist. A fragment that is no step's reactant has seldom had such a start.", "Of 161 random states and tops on covered faces, a search twice as long from another seed found one lower by over 0.1 eV for 29 (18%), by 1.12 eV at most, and only a higher one for 25. It found one for 1 of the 2 that had none.", "In 14 random cases with no spin in the narrower cells, VASP's r²SCAN+rVV10 gave the saddles' heights over their two ends within 0.008 eV of this program's on average (1.0% of their mean size), and 0.04 eV at worst."], "search": "The learned potential PET-MAD relaxed 56 starts, and then 32 changes to the lowest. The starts brought the free molecule down onto the layer or into a hole in it, or took its poses from the clean face, so a lower form may lie behind a barrier. Another learned potential relaxed the lowest again. DFT relaxed 5 of the proposed structures.", "reaction": "Si2Cl6(g) → Si2Cl6*", "its_energy_eV": {"covered": {"rev-vdW-DF2": -0.58, "r²SCAN+rVV10": -0.63, "optB88-vdW": -0.79, "RPBE": 0.46, "range": "1.25 eV, 203% of their mean size (0.21 eV without RPBE)", "signs": "differ, but only by RPBE's"}, "clean": {"rev-vdW-DF2": -0.51, "r²SCAN+rVV10": -0.57, "optB88-vdW": -0.67, "RPBE": 0.34}}, "rise_from_the_clean_face_eV": {"rev-vdW-DF2": -0.08, "r²SCAN+rVV10": -0.07, "optB88-vdW": -0.12, "RPBE": 0.11, "range": "0.23 eV, of values near zero (0.05 eV without RPBE)", "signs": "differ, but only by RPBE's"}, "in_rev-vdW-DF2": {"bonded": "it lies clear of the slab", "bonded_on_the_clean_face": "no bond to the slab", "bonds_to_the_slab_Å": "none, and the nearest contact is 3.69 Å", "own_bonds_Å": {"Cl1–Si2": 2.05, "Si2–Cl3": 2.05, "Si2–Cl4": 2.04, "Si2–Si5": 2.34, "Si5–Cl6": 2.05, "Si5–Cl7": 2.04, "Si5–Cl8": 2.05}, "bader_charge_e": -0.06, "bader_charges_e": {"Cl1": -0.72, "Si2": 2.14, "Cl3": -0.72, "Cl4": -0.73, "Si5": 2.15, "Cl6": -0.72, "Cl7": -0.73, "Cl8": -0.72}, "work_function_eV": {"the_layer_alone": 4.23, "with_it": 4.31}, "wavenumbers_cm-1": "8 19 23 29 30 43 45 60 60 117 118 122 165 167 197 198 225 329 431 558 565 568 581 593", "to_the_nearest_spectators_Å": ["Cl3–H(l) 2.95", "Cl6–H(l) 3.05", "Cl4–H(l) 3.09"], "structure_Å": "Cl1 0.00 0.00 5.88; Si2 -1.09 -0.49 4.21; Cl3 -2.81 0.64 4.17; Cl4 -0.01 -0.12 2.52; Si5 -1.64 -2.77 4.28; Cl6 0.09 -3.86 4.53; Cl7 -2.53 -3.32 2.53; Cl8 -2.90 -3.13 5.86; H(l) -4.64 -0.60 2.23; H(l) 1.89 -2.92 2.26; H(l) 2.98 0.65 2.34"}, "run_times": ["a search for a fragment's layers with the learned potential PET-MAD (176 atoms): 6,573 s on 16 vCPUs (AMD EPYC).", "anneals by molecular dynamics, and relaxations with a learned potential, and not DFT (120 atoms): 118 s on one shared H100.", "relaxations with a learned potential, and not DFT, 2 runs (120 to 128 atoms): 1 to 2 s each on one shared H100.", "rev-vdW-DF2 relaxation of a slab in our DFT code, 9 runs (120 to 128 atoms): 216 to 436 s each on 16 vCPUs (AMD EPYC, Intel Xeon).", "rev-vdW-DF2 single point on a slab in our DFT code, with a search for lower electronic states, 4 runs (120 to 128 atoms): 54 to 1,012 s each on 16 vCPUs (AMD EPYC, Intel Xeon).", "a search for a fragment's poses with the learned potential PET-MAD (104 atoms): 710 s on 16 vCPUs (AMD EPYC).", "a search for a fragment's poses among spectators with the learned potential PET-MAD (128 atoms): 508 s on 16 vCPUs (AMD EPYC).", "r²SCAN+rVV10 single point on a slab in our DFT code, with a search for lower electronic states, 2 runs (120 to 128 atoms): 208 to 677 s each on 16 vCPUs (AMD EPYC, Intel Xeon).", "optB88-vdW single point on a slab in our DFT code, with a search for lower electronic states, 2 runs (120 to 128 atoms): 67 to 77 s each on 16 vCPUs (AMD EPYC, Intel Xeon).", "RPBE single point on a slab in our DFT code, with a search for lower electronic states, 2 runs (120 to 128 atoms): 38 to 61 s each on 16 vCPUs (AMD EPYC, Intel Xeon).", "rev-vdW-DF2 force constants of an adsorbate by finite differences in our DFT code, 2 runs (128 atoms): 634 to 1,951 s each on 16 vCPUs (AMD EPYC, Intel Xeon)."]}